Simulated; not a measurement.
{"formula": "MnMoO4", "space_group": "I-4", "property": "lattice thermal conductivity", "of": {"temperature_K": 300}, "method": {"name": "the phonons' Boltzmann equation by relaxation times, with three-phonon and isotope scattering but none by spins, and wave-like tunnelling between branches, on forces from r²SCAN+U+rVV10", "program": "The DFT code and phono3py 4.13, with our own scripts for the force constants", "known_error": "In our tests near 300 K, some in PBEsol, crystals that were too anharmonic for this method or had imaginary modes came out at 0.3 to 4 times the measured value."}, "notes": ["The crystal is taken as perfectly ordered, and any mixing of its elements on one kind of site, as in a solid solution, would usually lower the conductivity, and greatly if their masses differ widely.", "Wavevectors q are in the reciprocal axes of the conventional cell.", "The remaining notes are on the crystal's structure and ground state.", "In our tests on oxides of divalent Mn or Ni, the gap in r²SCAN with a U was mostly too narrow, by up to 1.8 eV.", "r²SCAN+U+rVV10 can choose the wrong magnetic order, or give one to a crystal that really has none."], "caution": "Some of these results are doubtful; see the notes after them.", "values": {"conductivity_W_per_m_K": null}, "structure": {"cell": {"a": 6.145, "c": 8.688}, "sites": [["Mn", "2a", 0, 0, 0], ["Mo", "2c", 0, 0.5, 0.25], ["O", "8g", 0.0057, 0.2657, 0.1328]], "relaxed_in": "r²SCAN+U+rVV10 (U = 1.7 eV on Mn and 2.7 eV on Mo)", "starting_structure": "a calculated one from the Alexandria database"}, "ground_state": {"method": "r²SCAN+U+rVV10", "program": "dft", "energy_above_hull_meV_per_atom": 168, "magnetic_order": "antiferromagnetic"}, "notes_on_the_results": {"notes": ["The conductivity isn't settled, since the fitted force constants give imaginary phonons, among them one of 13i cm⁻¹ at q = (1/2, 0, 1/2) (in the Brillouin zone of I-4), with 44% of its kinetic energy on O, 35% on Mo and 21% on Mn, so the crystal may be unstable at 0 K in this method, though the error from the fit or the k-points can be as large in a soft mode.", "With the imaginary modes simply left out, phono3py gives 2.3 W/(m K) at 300 K, as a mean over directions, with principal values from 2.2 to 2.3. That is by relaxation times and tunnelling, and without four-phonon scattering. It may be far off, and counts as no value. In our test in DFT, five real crystals with modes of up to 110i cm⁻¹ came out at 0.3 to 1.9 times their measured conductivities.", "The forces are those of the antiferromagnetic state that was calculated, at 0 K. Its spins then have less symmetry than the crystal, so the fit averages the force constants over their domains, and misses the harmonic forces by 1.2%. Heat that the spins carry is left out, and so is their scattering of phonons. That scattering would lower the lattice's part, above all where the spins are disordered. In our test at 300 K, MnF₂, MnO and MnTe, and NiO and Fe₂O₃ with a U, came out at 0.7 to 1.4 times their measured conductivities, but Cr₂O₃ at 3.4 times.", "Its harmonic spectrum, by frozen waves, leaves it unsettled whether any mode is imaginary. The lowest came out at 8i cm⁻¹ at the zone-boundary point q = (0, 0, 1).", "The remaining notes are on the crystal's structure and ground state.", "The crystal's structure is within 0.1 Å of space group F-43m.", "The crystal lies 168 meV per atom above another structure of this formula, one from the Materials Project in space group P2/c.", "Another structure of this formula, a measured one (COD 1527061) in space group C2/m, lies 120 meV per atom below the crystal."]}, "run_times": {"this_property": ["Drawing of randomly displaced supercells: 1 s on 4 vCPUs (AMD EPYC).", "r²SCAN+U+rVV10 single point, 122 runs (spin-polarised): from 8 s (48 atoms, 2 k-points) to 54 s (60 atoms, 4 k-points) on 16 vCPUs, summing to 44 min.", "PBEsol+U single point (12 atoms, 30 k-points, spin-polarised): 22 s on 4 vCPUs (Intel Xeon).", "PBEsol+U relaxation, 2 runs (12 atoms, spin-polarised): 13 s (108 k-points, 2 steps) and 20 s (30 k-points, 8 steps) on 16 vCPUs (Intel Xeon).", "PBEsol+U single point with band energies, 2 runs (12 atoms, 108 k-points, spin-polarised): 25 s (bands at 33 k-points) and 32 s (bands at 77 k-points) on 16 vCPUs (Intel Xeon).", "PBEsol+U DFPT permittivity and Born charges with their ground state (12 atoms, 30 k-points, further k-points of its own for the field's response, spin-polarised): 46 s on 16 vCPUs (Intel Xeon).", "phono3py, harmonic phonons, after a fit of force constants to given forces (6 atoms, 2,178 q-points): 36 s on 16 vCPUs (AMD EPYC).", "phono3py, phonon Boltzmann transport by relaxation times with three-phonon scattering, after a fit of force constants to given forces (6 atoms, 2,178 q-points): 3.6 min on 16 vCPUs (AMD EPYC).", "Together these used 13 vCPU-hours."]}}